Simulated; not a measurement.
{"film": "amorphous Ta₂O₅", "gas": "H₂", "method": "Plane-wave PAW DFT in VASP 6.6.1, at Γ, in fixed periodic cells with one neutral molecule or atom of the gas. The learned potential PET-MAD-S 1.6, with D3, proposed the sites and paths, and chose the optimiser's steps. Any structure here was then relaxed on r²SCAN+rVV10's own forces, with a cutoff of 400 eV and VASP's standard PAW datasets for most non-metals. Those settings also gave the vibrations, and leave multiple bonds such as N₂'s about 1% too long. Energies are single points at those structures, with more accurate datasets and a cutoff of 600 eV, in r²SCAN+rVV10, rev-vdW-DF2, PBE0-D3(BJ) and r²SCAN. The last lacks long-range dispersion, and any of them may prefer another site or path than the first's. Spin is assumed to be absent. Energies have no zero-point or thermal term, unless they say so.", "cells": "The film is modelled by 6 periodic cells, with no surface, which were chosen from 8 for a low energy and a wide gap. First the learned potential PET-MAD-S 1.6 quenched them from the melt at a median of about 70 K/ps, with springs to keep hot anions from pairing. r²SCAN, in an earlier build of our DFT code, then aged each by keeping whichever of over 100 local disturbances lowered it, and r²SCAN+rVV10 relaxed it to zero stress. This case tried 5 of them, with their atoms relaxed again in VASP.", "check_against_measurements": "This case has no verdict of its own. r²SCAN+rVV10's medians, with zero-point energy, were compared with measurements by marks that were set beforehand. Plain, melt-quenched amorphous SiO₂ passes, against silica glass. For He, Ne, H₂, O₂, Ar and N₂ the barriers to diffusion are off by 0.11 eV (14%) on average, and the permeabilities, at 200 to 1,000 °C, by a factor of 5. With Kr too, the permeabilities' activation energies are off by 0.16 eV (19%). Ar's barriers are too high, and O₂'s and N₂'s too low. SiO₂ of ordinary density that was built by bond switching is too open: its permeabilities are about 30 times too high, and their activation energies just miss their mark of 25%. A looser set of four barriers to diffusion, whose real films may differ from these cells, is off by 44%, and misses its mark of 35%. He's in amorphous ZrSiO₄ is within 1%, and water's is too low by under 10% in SiO₂ and by about a quarter in porous SiCOH, but H₂'s in hydrogenated carbon is six times too high. Against membranes that probably have pores or defects, with no mark, the activation energies of He and H₂ in SiC:H are six to eight times too high, and in the most methylated SiCOH, He's is about 20% too high and CO₂'s a third of the measured one. So a deposited film may pass a gas far more easily than these cells do.", "known_errors": "These are of the barrier to permeation in r²SCAN+rVV10, with percentages of the values' mean size. A case's cells scatter by 0.42 eV (37%) on average, as a standard deviation, so a median of five is itself rough. In cells of 22 films, nearly all of light elements, eight k-points or single points in a second code (our DFT code) each moved it by under 0.01 eV (under 1%) on average. Relaxing at the final settings moved it by 0.02 eV (1%), mostly through one cell that fell by a fifth. In the learned potential, eight copies of the cell with one molecule lowered it by 0.04 eV (3%) on average, and by up to 0.12 eV, in the 20 that converged. A harder search from another seed gave the same value, to 0.03 eV, in 24 of 28 cells, a lower one in two, a higher one in one, and no path in one. ", "film_alone": {"atoms_in_a_cell": {"O": 75, "Ta": 30}, "density_g_per_cm3": 7.72, "median_gap_at_Γ_eV": {"r²SCAN+rVV10": 3.7, "rev-vdW-DF2": 3.28, "PBE0-D3(BJ)": 5.52, "r²SCAN": 3.71}}, "definitions": "A cell's path is the lowest that was found on which the gas can go on without end, in any one direction, through the periodic film. A window is a narrow place between two voids, and a top is a maximum of the energy along a path. The barrier to permeation is the highest top's energy minus the free gas's, and is negative where the whole path lies below that. The barrier to diffusion is that top's energy minus the cell's lowest site's, for a gas that has come to equilibrium among the sites. The gas has to stay whole, with no new covalent bond, though it may bind to a metal's ion, and H₂O, NH₃, HF and H₂ to any cation. Nothing here includes pinholes, cracks, grain boundaries, pores wider than a cell or transport after a reaction, any of which can carry far more in a real film. The potential searched the windows, dropping any hop in which the gas reacts, and it alone shows that a path joins up. DFT converged those of its tops that could be the highest, and their rivals, and then relaxed to both sides of the highest. A ring is a loop of the film's bonds at that top. The gas is followed in straight lines from the top to the minima on both sides, and may cross the smallest ring well before or after the top, which counts only if that ring is still whole. A larger ring is also named if one was found around the gas at the top. A top's lowest vibration is taken for the one along the path, and is left out. The gas's vibrations are harmonic, with the film held. One whose force constant is negative or under 0.05 eV/Å² is listed as soft, and is raised to that wherever it's used. The film's strain energy is that of its atoms as they stand, with the gas taken away, minus the relaxed film's. Two of the film's atoms count as bonded up to 0.33 Å beyond their covalent radii's sum, but not a metal to a metal, Si or Ge, nor two cations that only share an edge. A bond is listed as broken or made only if their distance also changes by more than 0.5 Å.", "cells_with_a_value": 5, "doubts": ["Some of these results are doubtful; see the notes after them."], "median_barrier_to_permeation_eV": {"r²SCAN+rVV10": 1.06, "rev-vdW-DF2": 1.22, "PBE0-D3(BJ)": 0.95, "r²SCAN": 1.17}, "methods_with_dispersion_agree_on_that": {"on_the_sign": true, "spread_eV": 0.27, "as_a_percent_of_r²SCAN+rVV10's": 25}, "median_barrier_to_diffusion_eV": {"r²SCAN+rVV10": 1.16, "rev-vdW-DF2": 1.28, "PBE0-D3(BJ)": 1.04, "r²SCAN": 1.14}, "r²SCAN+rVV10's_medians_with_the_gas's_zero-point_energy_eV": {"permeation": 1.24, "diffusion": 1.25}, "rough_permeability": {"about": "By transition-state theory at each cell's highest top alone: (kT/h) × (q_top/q_gas) × exp(−E/kT) × L²/(3V) ÷ RT. E is the barrier to permeation with no zero-point energy, L the path's repeat and V the cell's volume. q_top is the partition function of the gas's vibrations there, less the lowest, and q_gas the free ideal gas's in a unit volume, both from the bottoms of their wells. Every method takes r²SCAN+rVV10's vibrations. For a dilute gas, the flux through a film is this times the difference in pressure, divided by the thickness. It leaves out other paths and tops, tunnelling, the film's own motion and any change in the film on heating. It's therefore uncertain by a power of ten at best, and by many where the barrier is high, the film is cold or the cells differ.", "median_log10_of_mol_per_m_s_Pa": {"25 °C": {"r²SCAN+rVV10": -33.8, "rev-vdW-DF2": -36.5, "PBE0-D3(BJ)": -31.2, "r²SCAN": -35.6}, "200 °C": {"r²SCAN+rVV10": -26.4, "rev-vdW-DF2": -28.1, "PBE0-D3(BJ)": -24.7, "r²SCAN": -27.5}, "400 °C": {"r²SCAN+rVV10": -22.6, "rev-vdW-DF2": -23.8, "PBE0-D3(BJ)": -21.5, "r²SCAN": -23.4}}, "r²SCAN+rVV10's_in_each_cell": {"25 °C": [-33.8, -40.8, -32.3, -19.8, -38.6], "200 °C": [-26.4, -30.6, -25.2, -17.5, -29.2], "400 °C": [-22.6, -25.5, -21.6, -16.2, -24.4]}}, "by_cell": {"cell 1": {"search": "The potential tried 75 windows and relaxed 68 hops among 41 sites, in 41,697 force calls. The path repeats after 11.4 Å. DFT was run at 5 of its 9 tops, and at 11 of rival paths. It found a dip beside the highest, and so searched on beyond that.", "highest_top": {"energy_above_the_free_gas_eV": {"r²SCAN+rVV10": 1.06, "rev-vdW-DF2": 1.22, "PBE0-D3(BJ)": 0.91, "r²SCAN": 1.17}, "r²SCAN+rVV10": {"it_is": "the highest of a few structures that were relaxed across the path, as no saddle converged near the proposed one", "zero-point_energy_above_the_free_gas's_eV": 0.18, "gas's_wavenumbers_per_cm": [490, 580, 970, 1310, 3960], "gas's_bonds_Å": [0.768], "nearest_contacts_Å": "H···O 1.86, H···O 2.01, H···Ta 2.02, H···O 2.10, H···O 2.23, H···O 2.60", "gas's_Bader_charge": 0.04, "from_its_centre_to_the_untouched_film's_nearest_atom_Å": 1.5, "film's_largest_move_Å": "O 1.30", "film's_strain_energy_eV": 0.76, "film's_bonds_changed": {"broken": {"Ta–O": 2}, "made": {"Ta–O": 1}}, "gas's_atoms_from_its_centre_Å": "H -0.19 0.33 0.04; H 0.19 -0.33 -0.04", "film's_atoms_within_4_Å_of_that_centre": "Ta 0.72 0.52 1.83; O -0.09 -1.38 -1.55; O 0.54 2.09 0.68; O -2.20 -0.64 0.01; O 1.58 -1.12 1.33; Ta -1.91 -0.92 -1.84; O 2.35 -0.44 -1.48; O -1.49 0.71 -2.61; O -0.02 -1.00 3.04; Ta 1.61 -2.22 -1.99; O -0.59 1.39 3.14; O 2.27 1.08 2.54; O -1.98 -2.52 1.75; O 1.54 -3.31 -0.41; O -1.41 3.23 -1.09; Ta -0.28 3.72 0.24; Ta -3.18 -1.02 1.71; O 2.75 2.55 -1.11; Ta 1.41 -2.39 2.85"}}, "barrier_to_diffusion_eV": {"r²SCAN+rVV10": 1.16, "rev-vdW-DF2": 1.28, "PBE0-D3(BJ)": 1.02, "r²SCAN": 1.14}, "the_step_across_that_top_in_r²SCAN+rVV10": {"gas's_move_Å": 2.1, "film's_largest_move_Å": 1.4, "smallest_ring_found_that_the_gas_passes_through": "Ta₈O₈", "top_above_the_minima_on_its_two_sides,_at_the_relaxations'_settings_eV": [0.07, 0.47]}}, "cell 2": {"search": "The potential tried 73 windows and relaxed 75 hops among 40 sites, in 51,663 force calls. The path repeats after 15.2 Å. DFT was run at 2 of its 9 tops, and at 1 of rival paths.", "highest_top": {"energy_above_the_free_gas_eV": {"r²SCAN+rVV10": 1.49, "rev-vdW-DF2": 1.5, "PBE0-D3(BJ)": 1.48, "r²SCAN": 1.62}, "r²SCAN+rVV10": {"it_is": "a converged saddle", "zero-point_energy_above_the_free_gas's_eV": 0.19, "gas's_wavenumbers_per_cm": [440, 790, 880, 990, 4330], "gas's_bonds_Å": [0.743], "nearest_contacts_Å": "H···O 1.92, H···O 2.03, H···O 2.23, H···O 2.25, H···Ta 2.29, H···O 2.30", "gas's_Bader_charge": 0.01, "from_its_centre_to_the_untouched_film's_nearest_atom_Å": 1.69, "film's_largest_move_Å": "O 0.46", "film's_strain_energy_eV": 0.58, "film's_bonds_changed": "none", "gas's_atoms_from_its_centre_Å": "H 0.15 0.00 -0.34; H -0.15 0.00 0.34", "film's_atoms_within_4_Å_of_that_centre": "O 1.79 1.15 -0.01; O -1.59 1.40 -0.63; O -1.64 -0.72 1.32; Ta 0.32 2.25 0.06; O -0.85 -1.69 -1.43; O 0.95 -2.06 0.88; O 1.90 -1.04 -1.40; Ta 0.82 -2.50 -1.03; Ta -2.84 -0.38 -0.12; O -0.73 2.05 1.91; Ta -0.45 -1.84 2.39; O 1.17 -0.77 2.89; O 0.72 2.89 -1.66; Ta 3.12 0.48 -1.30; O 3.62 -0.41 0.60; Ta 2.79 -1.36 2.07; O 1.25 3.39 1.23; O -1.48 -3.28 1.51; O 2.33 1.07 -2.96; O -3.10 -2.30 -0.69; O -3.37 -0.17 -2.01; Ta -2.80 2.81 -0.18; O -3.79 1.18 0.46"}}, "barrier_to_diffusion_eV": {"r²SCAN+rVV10": 1.45, "rev-vdW-DF2": 1.42, "PBE0-D3(BJ)": 1.47, "r²SCAN": 1.44}, "the_step_across_that_top_in_r²SCAN+rVV10": {"gas's_move_Å": 6.4, "film's_largest_move_Å": 0.5, "smallest_ring_found_that_the_gas_passes_through": "Ta₅O₅", "top_above_the_minima_on_its_two_sides,_at_the_relaxations'_settings_eV": [1.39, 1.06]}}, "cell 3": {"search": "The potential tried 74 windows and relaxed 55 hops among 34 sites, in 37,446 force calls. The path repeats after 11.6 Å. DFT was run at 1 of its 7 tops, and at 5 of rival paths.", "highest_top": {"energy_above_the_free_gas_eV": {"r²SCAN+rVV10": 1.02, "rev-vdW-DF2": 1.15, "PBE0-D3(BJ)": 0.95, "r²SCAN": 1.14}, "r²SCAN+rVV10": {"it_is": "a converged saddle", "zero-point_energy_above_the_free_gas's_eV": 0.14, "gas's_wavenumbers_per_cm": [280, 430, 610, 890, 4480], "gas's_bonds_Å": [0.735], "nearest_contacts_Å": "H···O 2.12, H···O 2.21, H···O 2.34, H···O 2.40, H···O 2.60, H···O 2.66", "gas's_Bader_charge": -0.01, "from_its_centre_to_the_untouched_film's_nearest_atom_Å": 1.48, "film's_largest_move_Å": "O 0.87", "film's_strain_energy_eV": 0.45, "film's_bonds_changed": "none", "gas's_atoms_from_its_centre_Å": "H -0.11 0.35 0.00; H 0.11 -0.35 0.00", "film's_atoms_within_4_Å_of_that_centre": "O -1.71 -0.92 1.14; O 0.54 1.21 -1.83; O 0.39 0.41 2.35; O 1.91 -1.40 -1.04; O 2.43 0.93 0.02; O -1.75 -0.92 -1.81; Ta 1.85 1.63 1.63; O 0.78 -2.33 1.65; Ta -0.73 0.24 -2.88; Ta 2.30 0.39 -1.92; Ta -2.99 -0.85 -0.15; Ta -0.58 -1.48 2.69; Ta 2.00 -2.71 0.25; O 0.27 2.83 1.96; O -3.45 0.88 -0.63; O -2.42 1.72 2.16; O 1.12 -0.35 -3.56; O 0.44 -3.71 -0.62; O -1.13 3.45 -1.13; Ta -0.87 1.75 3.30"}}, "barrier_to_diffusion_eV": {"r²SCAN+rVV10": 1.11, "rev-vdW-DF2": 1.18, "PBE0-D3(BJ)": 1.04, "r²SCAN": 1.1}, "the_step_across_that_top_in_r²SCAN+rVV10": {"gas's_move_Å": 3.8, "film's_largest_move_Å": 0.3, "smallest_ring_found_that_the_gas_passes_through": "Ta₅O₅", "top_above_the_minima_on_its_two_sides,_at_the_relaxations'_settings_eV": [0.74, 0.4]}}, "cell 4": {"search": "The potential tried 71 windows and relaxed 21 hops among 25 sites, in 12,917 force calls. The path repeats after 11.6 Å. DFT was run at 2 of its 5 tops, and at 0 of rival paths.", "highest_top": {"energy_above_the_free_gas_eV": {"r²SCAN+rVV10": 0.28, "rev-vdW-DF2": 0.39, "PBE0-D3(BJ)": 0.24, "r²SCAN": 0.4}, "r²SCAN+rVV10": {"it_is": "a converged saddle", "zero-point_energy_above_the_free_gas's_eV": 0.14, "gas's_wavenumbers_per_cm": [530, 540, 580, 650, 4310], "gas's_bonds_Å": [0.748], "nearest_contacts_Å": "H···O 2.14, H···O 2.15, H···O 2.47, H···O 2.53, H···O 2.61, H···O 2.76", "gas's_Bader_charge": -0.01, "from_its_centre_to_the_untouched_film's_nearest_atom_Å": 1.83, "film's_largest_move_Å": "O 0.59", "film's_strain_energy_eV": 0.17, "film's_bonds_changed": "none", "gas's_atoms_from_its_centre_Å": "H -0.05 0.37 -0.01; H 0.05 -0.37 0.01", "film's_atoms_within_4_Å_of_that_centre": "O 1.27 2.02 -0.36; O 0.27 -2.01 1.39; O -1.96 -1.59 -0.75; O -2.46 0.83 -0.65; O -0.31 0.93 -2.55; O 1.98 0.47 1.85; Ta -1.70 -0.37 -2.26; Ta -2.79 -0.63 0.82; O -2.05 0.19 2.33; Ta 1.43 1.61 -2.31; O 2.78 0.52 -1.41; Ta 2.81 1.38 0.51; Ta 1.42 -1.31 2.61; Ta -1.10 -3.30 0.39; O -0.02 -3.37 -1.18; O -0.76 -1.76 -3.05; O -2.38 -2.33 1.53; O -1.02 3.27 -1.34; O 0.47 -0.09 3.85"}}, "barrier_to_diffusion_eV": {"r²SCAN+rVV10": 0.42, "rev-vdW-DF2": 0.47, "PBE0-D3(BJ)": 0.41, "r²SCAN": 0.42}, "the_step_across_that_top_in_r²SCAN+rVV10": {"gas's_move_Å": 3.1, "film's_largest_move_Å": 0.3, "smallest_ring_found_that_the_gas_passes_through": "Ta₅O₅", "top_above_the_minima_on_its_two_sides,_at_the_relaxations'_settings_eV": [0.32, 0.05]}}, "cell 5": {"search": "The potential tried 74 windows and relaxed 43 hops among 34 sites, in 35,239 force calls. The path repeats after 11.2 Å. DFT was run at 1 of its 6 tops, and at 6 of rival paths.", "highest_top": {"energy_above_the_free_gas_eV": {"r²SCAN+rVV10": 1.39, "rev-vdW-DF2": 1.43, "PBE0-D3(BJ)": 1.37, "r²SCAN": 1.51}, "r²SCAN+rVV10": {"it_is": "a converged saddle", "zero-point_energy_above_the_free_gas's_eV": 0.14, "gas's_wavenumbers_per_cm": [250, 480, 760, 790, 4460], "gas's_bonds_Å": [0.736], "nearest_contacts_Å": "H···O 2.11, H···O 2.17, H···O 2.22, H···O 2.49, H···O 2.53, H···O 2.60", "gas's_Bader_charge": 0.0, "from_its_centre_to_the_untouched_film's_nearest_atom_Å": 1.74, "film's_largest_move_Å": "O 0.63", "film's_strain_energy_eV": 0.78, "film's_bonds_changed": {"broken": {"Ta–O": 1}}, "gas's_atoms_from_its_centre_Å": "H -0.05 -0.34 0.13; H 0.05 0.34 -0.13", "film's_atoms_within_4_Å_of_that_centre": "O 0.56 -1.40 -1.59; O -2.19 0.13 0.42; O 1.75 1.23 0.87; O -0.85 2.65 0.14; O 0.93 -1.65 2.05; O -1.33 1.31 -2.11; Ta 2.28 -0.27 -1.70; O 2.72 -0.94 0.05; Ta 0.50 2.24 1.75; O -1.09 1.38 2.42; Ta -2.55 1.63 -0.66; Ta 2.43 -0.47 1.87; O 1.20 0.93 -2.74; Ta -2.18 -0.21 2.35; O -1.60 -2.00 2.23; O 1.30 0.55 3.20; Ta -0.10 -2.85 -2.43; Ta -0.19 1.92 -3.49"}}, "barrier_to_diffusion_eV": {"r²SCAN+rVV10": 1.57, "rev-vdW-DF2": 1.61, "PBE0-D3(BJ)": 1.58, "r²SCAN": 1.57}, "the_step_across_that_top_in_r²SCAN+rVV10": {"gas's_move_Å": 7.5, "film's_largest_move_Å": 0.2, "smallest_ring_found_that_the_gas_passes_through": "Ta₅O₅", "larger_ring_found_around_the_gas_at_the_top": "Ta₆O₆", "top_above_the_minima_on_its_two_sides,_at_the_relaxations'_settings_eV": [1.07, 1.38]}}}, "notes_on_the_results": {"doubts": ["The search in cell 1 stopped at its limit, so a lower path is more likely to have been missed there."]}, "run_times": ["r²SCAN+rVV10 relaxation and vibrations of the free gas, in VASP (2 atoms): 198 s on 16 vCPUs (AMD EPYC).", "single points in r²SCAN+rVV10, then rev-vdW-DF2, then r²SCAN, then PBE0-D3(BJ), in VASP, 16 runs (2 to 107 atoms): 162 to 4,760 s each on 16 vCPUs (AMD EPYC, Intel Xeon).", "r²SCAN+rVV10 relaxation of the film alone, in VASP, 10 runs (105 atoms): 457 to 1,046 s each on 16 vCPUs (AMD EPYC, Intel Xeon).", "the search for sites and paths with the learned potential PET-MAD-S 1.6, 5 runs (107 atoms): 2,592 to 9,493 s each on 16 vCPUs (AMD EPYC, Intel Xeon).", "r²SCAN+rVV10 relaxation of the gas at a site, in VASP, 19 runs (107 atoms): 242 to 2,135 s each on 16 vCPUs (AMD EPYC, Intel Xeon).", "r²SCAN+rVV10 search for the saddle at a top, in VASP, 35 runs (107 atoms): 501 to 2,960 s each on 16 vCPUs (AMD EPYC, Intel Xeon).", "r²SCAN+rVV10 relaxations from both sides of the highest top, in VASP, 6 runs (107 atoms): 1,414 to 4,238 s each on 16 vCPUs (AMD EPYC, Intel Xeon).", "single points in r²SCAN+rVV10, in VASP, 10 runs (105 atoms): 346 to 824 s each on 16 vCPUs (AMD EPYC, Intel Xeon).", "r²SCAN+rVV10 vibrations of the gas in the held film, in VASP, 10 runs (107 atoms): 849 to 1,929 s each on 16 vCPUs (AMD EPYC, Intel Xeon)."]}